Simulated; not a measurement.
{"property": "adsorption energy", "adsorbate": "Ta(NMe2)5", "adsorbate_name": "pentakis(dimethylamido)tantalum", "adsorbate_formula": "C10H30N5Ta", "surface": "bare wurtzite ZnO(10-10)", "series": ["Adsorption of compounds of Ta on bare wurtzite ZnO(10-10), changing the ligands", "Adsorption of Ta(NMe2)5 on the bare nonpolar faces of hexagonal semiconductors, changing the compound", "Adsorption of Ta(NMe2)5 on bare oxides, changing the oxide", "Adsorption of Ta(NMe2)5 on wurtzite ZnO(10-10), changing how the surface is ended"], "definition": "The energy of the slab with one adsorbate, less those of the relaxed clean slab and the free adsorbate, so that a negative one means binding. It has no zero-point, thermal or spin–orbit term.", "method": "Plane-wave PAW DFT, with a dipole correction and Gaussian smearing of 0.01 eV, extrapolated to none. r²SCAN+rVV10 relaxed the slabs at a cutoff of 570 eV with the Γ point. rev-vdW-DF2, RPBE-D3, HSE06-D3 and ωB97M-V are self-consistent single points on those structures, at 510 eV (570 for ωB97M-V). D3 is the dftd3 library's, with zero damping for RPBE and Becke–Johnson damping for HSE06. The free adsorbate is in a box, at Γ, relaxed from a conformer that the learned potential OrbMol chose. The DFT code's cutoffs are the middle of a smooth edge, and its single points have its search for lower electronic states. The slab's runs have no spin, and that with the adsorbate was tested for a magnetic state.", "slab": "The slab was cut from the bulk crystal, with 4 bilayers, of which the lowest 2 are held. Its back is bare and relaxed. Its pattern was then repeated in a wider cell. Its cell has 88 Zn and 88 O, and one adsorbate on one side, which is 0.54 per nm².", "search": "The learned potential PET-MAD with D3 and another learned potential proposed poses from 240 starts and 48 further moves. DFT took a few steps in 10 trials, and went on to relax 2. The search was for the whole molecule, and didn't look for its reactions, whose products may lie much lower. Starts were put in contact, so a barrier may lie between the gas and a structure here.", "known_errors": "Against 25 measured energies of small molecules on bare MgO, TiO₂ and ZnO, r²SCAN+rVV10 passed our check. It missed them by 0.12 eV on average (20% of their mean), always binding too strongly, and changes between like cases by 0.08 eV (23%). The other methods' errors in the energies were 9% in rev-vdW-DF2, 17% in RPBE-D3, 24% in HSE06-D3 and 19% in ωB97M-V. None of those adsorbates had Ta, so this case counts as unchecked. In 76 adsorptions of molecules on silicon and, less often, its oxide and nitride, mostly weak ones, the mean differences from our values corrected to CCSD(T) were 8% (0.05 eV) for r²SCAN+rVV10, 10% for rev-vdW-DF2, 12% for ωB97M-V, 15% for RPBE-D3 and 17% for HSE06-D3. In 70 random cases, two searches that were at least as thorough as this one differed by over 0.05 eV in five (by up to 1.2 eV, or about 50%), and in a sixth only one of them found a minimum with the molecule whole. So a lower structure is missed in a few per cent or more. In 25 cases, 1.3 to 2 times the area moved the energy by 0.02 eV on average (1%), and 0.19 at most. In 27 cases on nine crystalline faces, a slab half as thick again moved it by 0.01 eV on average (1%) and 0.08 at most, but on rutile TiO₂(110) the thickness moved it by up to 0.3 eV (12%).", "adsorption_energy_eV": {"r²SCAN+rVV10": -2.52, "rev-vdW-DF2": -1.84, "RPBE-D3": -2.38, "HSE06-D3": -2.41, "ωB97M-V": -2.62}, "agreement": "The 5 functionals agree on the sign. They span 0.78 eV, or 31% of r²SCAN+rVV10's value.", "log10_of_the_desorption_rate_per_s": {"about": "Only an estimate, which takes the binding energy for the barrier. Its prefactor of 1e16 per second is assumed, and could be off by two or three powers of ten. Each 0.1 eV of error in the energy is about another, and r²SCAN+rVV10 mostly binds too strongly, so the true rate is probably higher, and may lie outside the range. A reaction may come first.", "150 °C": {"r²SCAN+rVV10": -14, "range_over_the_functionals": [-15, -6]}, "300 °C": {"r²SCAN+rVV10": -6, "range_over_the_functionals": [-7, 0]}}, "in_r²SCAN+rVV10": {"geometry": {"about": "A bond here is a distance within 0.4 Å of the sum of two covalent radii, or 0.3 Å with H.", "binding": "Its Ta is bonded to 1 O of the surface; 2 of its N are each bonded to 1 Zn of the surface.", "bonds_to_the_surface": {"adsorbate Ta (which had bonds to 5 N) to surface O (which had bonds to 3 Zn)": {"ang": [2.12], "bond_index_ICOBI": [0.57]}, "adsorbate N (which had bonds to 2 C and 1 Ta) to surface Zn (which had bonds to 3 O)": {"ang": [2.04, 2.12], "bond_index_ICOBI": [0.29, 0.25]}}, "height_of_its_lowest_C_over_the_outermost_O_ang": 1.98, "its_most_changed_bonds_free_and_adsorbed_ang": {"Ta–N": [[2.042, 2.298], [2.042, 2.259], [1.985, 2.045], [2.026, 2.059]], "C–N": [[1.445, 1.482], [1.445, 1.476], [1.453, 1.482], [1.453, 1.478]]}, "largest_move_in_the_slab_but_for_H_ang": {"Zn": 0.56}, "shortest_distance_to_its_periodic_images_ang": 6.26}, "parts_of_the_energy_eV": {"straining_the_slab": 1.26, "straining_the_adsorbate": 2.78, "between_its_periodic_images_without_the_slab": 0.0, "joining_the_two_in_those_shapes": -6.56}, "rVV10's_term_within_the_whole_eV": -1.13, "bader_charges_e": {"net_on_the_adsorbate's_atoms": 0.2, "at_its_closest_bonds_before_and_after": {"adsorbate Ta (which had bonds to 5 N)": [2.64, 2.73], "surface O (which had bonds to 3 Zn)": [-1.24, -1.31], "adsorbate N (which had bonds to 2 C and 1 Ta)": [-1.21, -1.21], "surface Zn (which had bonds to 3 O)": [1.24, 1.25]}}, "dipole_of_the_free_adsorbate_debye": 0.68, "shift_of_the_vacuum_level_on_adsorption_eV": -0.97, "other_relaxed_structures": [{"binding": "2 of its N are each bonded to 1 Zn of the surface.", "closest_bonds": ["adsorbate N (which had bonds to 2 C and 1 Ta) to surface Zn (which had bonds to 3 O), 2.06 Å", "adsorbate N (which had bonds to 2 C and 1 Ta) to surface Zn (which had bonds to 3 O), 2.17 Å"], "energy_from_the_same_zero_eV": -1.79}], "structure": {"about": "In Å, from the slab's nearest atom, with z along the outward normal.", "cell_ang": [[14.2, 0.0, 0.0], [-4.99, 12.984, 0.0], [0.0, 0.0, 33.0]], "adsorbate": ["Ta -1.59 -1.52 2.30", "C -3.41 0.54 3.76", "N -2.43 0.31 2.71", "C -2.16 1.62 2.15", "H -4.35 0.92 3.33", "H -3.63 -0.38 4.31", "H -3.06 1.30 4.48", "H -1.38 1.58 1.38", "H -1.79 2.32 2.93", "H -3.08 2.06 1.74", "C -4.02 -3.50 2.90", "N -3.59 -2.50 1.91", "C -4.71 -1.53 1.86", "H -4.19 -3.03 3.88", "H -3.29 -4.29 3.02", "H -4.96 -3.96 2.58", "H -4.47 -0.66 1.24", "H -4.96 -1.17 2.86", "H -5.63 -2.04 1.50", "C 1.60 -1.30 1.91", "N 0.40 -0.43 1.95", "C 0.84 0.73 2.76", "H 1.35 -2.27 1.46", "H 1.95 -1.51 2.93", "H 2.44 -0.81 1.40", "H 1.18 0.40 3.74", "H 0.04 1.45 2.90", "H 1.67 1.24 2.26", "C -1.64 -2.79 5.19", "N -1.45 -1.62 4.34", "C -1.10 -0.52 5.23", "H -1.87 -3.67 4.60", "H -2.47 -2.61 5.88", "H -0.75 -2.99 5.80", "H -0.15 -0.74 5.74", "H -0.98 0.41 4.69", "H -1.85 -0.38 6.02", "C 0.36 -3.75 3.28", "N -0.78 -3.40 2.44", "C -1.23 -4.64 1.84", "H 0.69 -2.91 3.88", "H 0.11 -4.58 3.95", "H 1.19 -4.08 2.65", "H -0.44 -5.04 1.18", "H -1.43 -5.41 2.61", "H -2.15 -4.50 1.28"], "nearest_atoms_of_the_slab": ["Zn 0.00 0.00 0.00", "O -1.54 -1.36 0.19", "Zn -3.83 -3.43 0.02", "Zn 2.09 -2.39 -0.60", "Zn -6.11 -1.26 -0.55", "O 0.75 -3.64 -0.26", "Zn -2.38 2.25 -0.58", "Zn -1.77 -5.92 -0.55", "O -3.72 0.99 -0.27", "O -2.31 -4.16 -1.09", "O -0.66 1.54 -1.03", "O -7.46 -2.48 -0.18", "O 4.46 -0.16 -0.16", "O 2.31 2.21 -0.12", "Zn -2.99 -0.61 -1.00", "O -4.42 -1.92 -1.15", "O 1.45 -0.68 -1.14", "O -5.20 -4.76 -0.09", "O -0.06 -6.60 -1.14", "Zn 2.93 0.62 -1.00", "Zn 1.38 -5.27 -1.02", "Zn -0.84 -2.88 -0.97", "O -3.06 -7.19 -0.16", "Zn -6.74 -4.09 -0.95", "Zn 0.74 2.95 -0.95", "Zn -5.27 1.81 -1.02", "O -6.71 0.47 -1.13", "O -2.87 4.01 -1.13"]}}, "orbital_levels_from_the_vacuum_eV": {"about": "A thin slab's edges differ from a thick crystal's, and may be those of either face. An empty level within 1.2 eV of the vacuum is left out.", "r²SCAN+rVV10": {"clean_slab_over_the_whole_zone": {"highest_filled": -5.9, "lowest_empty": -4.64}, "free_adsorbate": {"highest_filled": -4.47}, "with_the_adsorbate_on_the_mesh": {"highest_filled": -4.94, "lowest_empty": -3.65, "shares_of_those_on_the_adsorbate": [0.84, 0.02]}}, "HSE06": {"clean_slab_over_the_whole_zone": {"highest_filled": -6.7, "lowest_empty": -4.16}, "free_adsorbate": {"highest_filled": -5.08}, "with_the_adsorbate_on_the_mesh": {"highest_filled": -5.5, "lowest_empty": -3.24, "shares_of_those_on_the_adsorbate": [0.93, 0.02]}}}, "runs_below": "They are those on the slab with its adsorbate, and any that ran out of memory. The references' had like inputs, and are left out with their warnings. The first steps were stopped after six on purpose, which the DFT code can call a failure.", "run_times": ["run in the DFT code that needed more memory: 96 s on 8 vCPUs (AMD EPYC).", "relaxations with a learned potential, and not DFT (222 atoms): 59 s on one shared H100.", "search for poses with the learned potential PET-MAD-S 1.6.0 and D3 (222 atoms): 3,729 s on 16 vCPUs (Intel Xeon).", "r²SCAN+rVV10 first steps from several poses in the DFT code, 3 runs (222 atoms): 1,033 to 2,386 s each on 8 vCPUs (AMD EPYC, Intel Xeon).", "r²SCAN+rVV10 relaxation, 2 runs (222 atoms): 506 to 823 s each on 8 vCPUs (Intel Xeon).", "r²SCAN+rVV10 single point, 2 runs (222 atoms): 385 to 471 s each on 16 vCPUs (AMD EPYC, Intel Xeon).", "rev-vdW-DF2 and RPBE single points (222 atoms): 151 s on 8 vCPUs (AMD EPYC).", "HSE06 single point (222 atoms): 550 s on 16 vCPUs (AMD EPYC).", "ωB97M-V single point (222 atoms): 2,570 s on 16 vCPUs (AMD EPYC)."]}